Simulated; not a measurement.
{"title": "V dissolved in Ni₃Si", "series": ["Guests in Ni₃Si, between the sites", "Guests in Ni₃Si, on the Ni site", "Guests in Ni₃Si, on the Si site", "V in silicides, between the sites", "V in silicides, on a metal's site", "V in silicides, on a non-metal's site"], "method": "Plane-wave PAW DFT in our DFT code, in a neutral periodic cell of the ideal crystal, of fixed size, at 0 K, with no zero-point energy or spin–orbit coupling. The learned potential PET-MAD-S 1.6 proposed starting structures, and gives none of the values. r²SCAN relaxed them with quicker settings: a 2×2×2 k-mesh, a smearing of 0.2 eV, coarser grids, larger cores for a host's late metals, and plane waves that fade out around 390 eV. r²SCAN's energies are single points at those structures, on a 7×7×7 mesh (interpolated from a coarser one) with that cutoff at 510 eV and a search for lower electronic and magnetic states, and are extrapolated from a smearing of 0.1 eV to none. PBEsol, RPBE and optB86b-vdW gave single points on the coarse mesh, with spin only where r²SCAN has moments and with those structures stretched to each one's own lattice, and take r²SCAN's correction for the mesh.", "definitions": "A solution energy is that of putting one guest atom in the crystal, and is positive where that costs energy. The guest comes from body-centred cubic V. A removed host atom goes to a reservoir at either of two limits. Each is where the host meets that pure element (face-centred cubic Ni; diamond-cubic Si) or, if that comes first, where the other element's vacancies cost nothing. Each method has its own limits, which are named as in r²SCAN. These are outer bounds, which ignore antisites, the host's other compounds and any that the guest would form. A relaxation volume is by how much the defect would swell a free crystal, from the cell's pressure. The strain energy is roughly what that swelling would take off the solution energy, and hasn't been taken off. A route's highest saddle includes the making of any vacancy, and so is its activation energy in equilibrium, along its easiest direction. Routes and sites that aren't listed aren't compared, and may be lower.", "known_errors": "These solution energies haven't been checked against measurements. Interstitials' barriers in compounds haven't been checked against measurements. In compounds, activation energies were on average 51% off the measured ones, and 9 of 10 were too high. That misses our mark for the values. In tests, a final mesh 1.6 times as dense moved 9 solution energies by 0.03 eV on average (0.9% of their size, and 0.06 eV at most). Cells of twice the size moved 15 solution energies by 0.05 eV on average (1.4% of their size, and 0.19 eV at most). VASP in our DFT code's place moved 9 solution energies by 0.01 eV on average (0.3% of their size, and 0.03 eV at most).", "doubts": ["Some of these results are doubtful; see the notes after them."], "host": {"name": "Ni₃Si", "structure": "Cu₃Au type", "space_group": "Pm-3m (221)", "r²SCAN lattice constants, Å": [3.464, 3.464, 3.464], "r²SCAN bulk modulus, GPa": 240, "supercell": "108 sites, at least 10.39 Å from their images", "formation energy, eV per atom": {"r²SCAN": -0.43, "PBEsol": -0.53, "RPBE": -0.43, "optB86b-vdW": -0.45}, "r²SCAN mean Bader charges, e": {"Ni": -0.16, "Si": 0.47}, "r²SCAN chemical potentials, in eV from the pure elements'": {"Ni-rich": {"Ni": 0.0, "Si": -1.74}, "Si-rich": {"Ni": -0.58, "Si": 0.0}}}, "sites": {"on the Ni site": {"solution energy, eV": {"against pure Ni": {"r²SCAN": 0.46, "PBEsol": 0.68, "RPBE": 0.51, "optB86b-vdW": 0.6}, "Ni-rich": {"r²SCAN": 0.46, "PBEsol": 0.68, "RPBE": 0.51, "optB86b-vdW": 0.6}, "Si-rich": {"r²SCAN": -0.12, "PBEsol": -0.02, "RPBE": -0.05, "optB86b-vdW": -0.01}}, "agreement": "r²SCAN, PBEsol, RPBE and optB86b-vdW put its value against pure Ni from 0.46 to 0.68 eV, a spread of 48% of r²SCAN's value.", "in r²SCAN": {"guest's nearest atoms' distances, Å": {"Ni": [2.45, 2.45, 2.45, 2.45, 2.45, 2.45, 2.45, 2.45], "Si": [2.56, 2.56, 2.56, 2.56]}, "guest's Bader charge, e": 1.09, "guest's Bader volume, Å³": 8.8, "guest's moment, μB": 0.9, "relaxation volume, Å³": 4.3, "those distances in the perfect crystal, Å": {"Si": [2.45, 2.45, 2.45, 2.45], "Ni": [2.45, 2.45, 2.45, 2.45, 2.45, 2.45, 2.45, 2.45]}, "guest's distance from the site, Å": 0.0, "largest move of a host atom, Å": 0.11, "strain energy of the fixed cell, eV": 0.01, "atoms around the guest (x y z from it, Å)": "Ni 0.00 1.75 1.71; Ni 0.00 -1.75 1.71; Ni -1.75 0.00 -1.72; Ni 1.75 0.00 1.72; Ni 0.00 -1.75 -1.72; Ni 1.75 0.00 -1.72; Ni -1.75 0.00 1.72; Ni 0.00 1.75 -1.72; Si 1.81 -1.81 0.00; Si -1.81 -1.81 0.00; Si -1.81 1.81 0.00; Si 1.81 1.81 0.00; Ni 0.00 0.00 3.45; Ni 0.00 0.00 -3.45; Ni -3.46 0.00 0.00; Ni 0.00 -3.46 0.00; Ni 3.46 0.00 0.00; Ni 0.00 3.46 0.00"}}, "on the Si site": {"solution energy, eV": {"against pure Si": {"r²SCAN": 0.97, "PBEsol": 1.12, "RPBE": 0.89, "optB86b-vdW": 0.86}, "Ni-rich": {"r²SCAN": -0.77, "PBEsol": -0.99, "RPBE": -0.81, "optB86b-vdW": -0.94}, "Si-rich": {"r²SCAN": 0.97, "PBEsol": 1.12, "RPBE": 0.89, "optB86b-vdW": 0.86}}, "agreement": "r²SCAN, PBEsol, RPBE and optB86b-vdW put its value against pure Si from 0.86 to 1.12 eV, a spread of 27% of r²SCAN's value.", "in r²SCAN": {"guest's nearest atoms' distances, Å": {"Ni": [2.45, 2.45, 2.45, 2.46, 2.46, 2.46, 2.46, 2.46, 2.46, 2.46, 2.46, 2.46]}, "guest's Bader charge, e": 1.16, "guest's Bader volume, Å³": 8.8, "guest's moment, μB": 0.0, "relaxation volume, Å³": 1.7, "those distances in the perfect crystal, Å": {"Ni": [2.45, 2.45, 2.45, 2.45, 2.45, 2.45, 2.45, 2.45, 2.45, 2.45, 2.45, 2.45]}, "guest's distance from the site, Å": 0.0, "largest move of a host atom, Å": 0.02, "strain energy of the fixed cell, eV": 0.0, "atoms around the guest (x y z from it, Å)": "Ni -1.74 1.74 0.00; Ni 0.00 1.74 1.74; Ni 0.00 1.74 -1.74; Ni 1.74 1.74 0.00; Ni -1.74 0.00 1.74; Ni -1.74 0.00 -1.74; Ni 1.74 0.00 1.74; Ni -1.74 -1.74 0.00; Ni 1.74 0.00 -1.74; Ni 1.74 -1.74 0.00; Ni 0.00 -1.74 1.74; Ni 0.00 -1.74 -1.74; Si 0.00 3.45 0.00; Si -3.45 0.00 0.00; Si 0.00 0.00 3.45; Si 0.00 0.00 -3.45; Si 3.45 0.00 0.00; Si 0.00 -3.45 0.00"}}, "added, as an interstitial": {"solution energy, eV": {"r²SCAN": 3.95, "PBEsol": 4.06, "RPBE": 3.46, "optB86b-vdW": 3.67}, "agreement": "r²SCAN, PBEsol, RPBE and optB86b-vdW put it from 3.46 to 4.06 eV, a spread of 15% of r²SCAN's value.", "in r²SCAN": {"form": "The guest is on a site of Ni, 0.17 Å from its centre. Empty or shared site: Ni (2.3 Å from the guest). An atom of Ni (2.5 Å from the guest) lies off the sites, 2.06 Å from an atom of Ni. An atom of Ni (2.5 Å from the guest) lies off the sites, 2.06 Å from an atom of Ni.", "guest's nearest atoms' distances, Å": {"Ni": [2.46, 2.47, 2.47, 2.52, 2.52, 2.53, 2.55, 2.55, 2.57], "Si": [2.6, 2.6, 2.62, 2.62]}, "guest's Bader charge, e": 1.16, "guest's Bader volume, Å³": 9.0, "guest's moment, μB": 1.04, "relaxation volume, Å³": 22.7, "guest's moment in the other methods, μB": {"PBEsol": 0.0, "RPBE": 0.53, "optB86b-vdW": 0.0}, "atoms around the guest (x y z from it, Å)": "Ni 0.00 1.57 1.90; Ni 1.86 1.59 0.38; Ni -1.86 1.59 0.38; Ni 1.03 1.57 -1.67; Ni -1.03 1.57 -1.67; Ni 0.00 -1.91 -1.65; Ni 1.74 -1.86 0.09; Ni -1.74 -1.86 0.09; Ni 0.00 -1.82 1.81; Si 1.91 -0.39 -1.72; Si -1.91 -0.39 -1.72; Si -1.79 -0.17 1.90; Si 1.79 -0.17 1.90; Ni 0.00 3.23 0.02; Ni 0.00 -0.10 -3.30; Ni -3.49 -0.16 0.10; Ni 3.49 -0.16 0.10", "strain energy of the fixed cell, eV": 0.34}}}, "compared": {"Ni-rich": {"lowest of these sites": {"r²SCAN": "Si site", "PBEsol": "Si site", "RPBE": "Si site", "optB86b-vdW": "Si site"}, "each route's highest saddle over the guest on its lowest site, eV": {"as an interstitial": {"r²SCAN": 5.69, "PBEsol": 5.87, "RPBE": 5.02, "optB86b-vdW": 5.34}, "by Ni vacancies": {"r²SCAN": 3.78, "PBEsol": 4.34, "RPBE": 3.54, "optB86b-vdW": 3.95}}, "lowest of these routes": {"r²SCAN": "by Ni vacancies", "PBEsol": "by Ni vacancies", "RPBE": "by Ni vacancies", "optB86b-vdW": "by Ni vacancies"}}, "Si-rich": {"lowest of these sites": {"r²SCAN": "Ni site", "PBEsol": "Ni site", "RPBE": "Ni site", "optB86b-vdW": "Ni site"}, "each route's highest saddle over the guest on its lowest site, eV": {"as an interstitial": {"r²SCAN": 5.04, "PBEsol": 4.89, "RPBE": 4.27, "optB86b-vdW": 4.41}, "by Ni vacancies": {"r²SCAN": 1.96, "PBEsol": 1.96, "RPBE": 1.65, "optB86b-vdW": 1.81}}, "lowest of these routes": {"r²SCAN": "by Ni vacancies", "PBEsol": "by Ni vacancies", "RPBE": "by Ni vacancies", "optB86b-vdW": "by Ni vacancies"}}}, "notes_on_the_results": {"doubts": ["The route by Ni vacancies has doubts, which its own record lists."]}, "run_times": ["r²SCAN relaxation of the perfect supercell, in our DFT code (108 atoms): 38 s on 16 vCPUs (AMD EPYC).", "r²SCAN single points at the full cutoff, on the fine mesh with a search for lower electronic states, and on the coarse mesh, in our DFT code, 7 runs (108 to 109 atoms): 35 to 80 s each on one H100.", "single points in PBEsol, RPBE, optB86b-vdW, in our DFT code, 4 runs (108 to 109 atoms): 11 to 105 s each on one H100.", "relaxations of a reference crystal or molecule in each functional, in our DFT code, 8 runs (1 to 8 atoms): 6 to 20 s each on 8 vCPUs (AMD EPYC).", "a search for single sites' forms with the learned potential PET-MAD-S 1.6, which only proposes structures, 2 runs (108 atoms): 70 to 140 s each on 4 vCPUs (AMD EPYC).", "r²SCAN relaxations of one site, in our DFT code, 2 runs (108 atoms): 182 to 230 s each on 8 vCPUs (AMD EPYC 9755).", "a search for forms and paths with the learned potential PET-MAD-S 1.6, which only proposes structures (109 atoms): 2,735 s on 8 vCPUs (Intel Xeon).", "a stretch of the search for the lowest path, which is many r²SCAN relaxations and elastic bands, in our DFT code (109 atoms): 1,277 s on one H100."]}